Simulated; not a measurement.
{"formula": "Cs2NiO2", "space_group": "I4/mmm", "property": "lattice thermal conductivity", "of": {"temperature_K": 600}, "method": {"name": "the phonons' Boltzmann equation with three-phonon, four-phonon and isotope scattering but none by spins, and wave-like tunnelling between branches, on forces from r²SCAN+U+rVV10", "program": "The DFT code, phono3py 4.13 and FourPhonon 1.3, with our own scripts for the force constants", "known_error": "In our tests near 300 K, some in PBEsol, crystals that were too anharmonic for this method or had imaginary modes came out at 0.3 to 4 times the measured value."}, "notes": ["The crystal is taken as perfectly ordered, and any mixing of its elements on one kind of site, as in a solid solution, would usually lower the conductivity, and greatly if their masses differ widely.", "Wavevectors q are in the reciprocal axes of the conventional cell.", "The remaining notes are on the crystal's structure and ground state.", "In our tests on oxides, the gap in r²SCAN with a U missed measured ones by 0.5 eV on average, and was about as often too wide as too narrow.", "r²SCAN+U+rVV10 can choose the wrong magnetic order, or give one to a crystal that really has none."], "caution": "Some of these results are doubtful; see the notes after them.", "values": {"conductivity_W_per_m_K": null}, "structure": {"cell": {"a": 4.336, "c": 13.553}, "sites": [["Cs", "4e", 0, 0, 0.3477], ["Ni", "2a", 0, 0, 0], ["O", "4e", 0, 0, 0.1248]], "relaxed_in": "r²SCAN+U+rVV10 (U = 2.4 eV on Ni)", "starting_structure": "a calculated one from the Materials Project"}, "ground_state": {"method": "r²SCAN+U+rVV10", "program": "dft", "energy_above_hull_meV_per_atom": 0, "magnetic_order": "antiferromagnetic"}, "notes_on_the_results": {"notes": ["The conductivity isn't settled, since in displacements as large as thermal motion's at 600 K the cubic forces are 36.9% of the harmonic ones, and we trust force constants of the lattice at rest only up to 30%. The fitted force constants give no imaginary phonon.", "Its phonons' widths are on average 25.8% of their frequencies, counting none as over 100%, where we trust this perturbation theory only up to 8%. Without four-phonon scattering, whose calculated rates are unsure once they are so high, the mean width would be 9.8%. The solution itself came to 0.81 W/(m K), as a mean over directions. That and the figures below may be far off, and count as no values. In our tests, crystals that were too anharmonic mostly came out at 0.4 to 0.9 times their measured conductivities, but CuI at 4 times. The force constants were fitted to the forces in 62 randomly displaced supercells, with Born charges found by perturbation theory with PBEsol+U, on the crystal as relaxed in that, with a U of 6.2 eV on Ni.", "By direction, the solution came to 0.67 W/(m K) in the plane of a and b, and 1.10 along c.", "The forces are those of the antiferromagnetic state that was calculated, at 0 K. Its spins then have less symmetry than the crystal, so the fit averages the force constants over their domains, and misses the harmonic forces by 0.7%. Heat that the spins carry is left out, and so is their scattering of phonons. That scattering would lower the lattice's part, above all where the spins are disordered. In our test at 300 K, MnF₂, MnO and MnTe, and NiO and Fe₂O₃ with a U, came out at 0.7 to 1.4 times their measured conductivities, but Cr₂O₃ at 3.4 times.", "The heat capacity is 1.56 MJ/(m³ K). In displacements as large as classical thermal motion's, the cubic forces are 37% of the harmonic ones. The strongest bonds set that figure, which says little of a loosely held atom. Over all the modes, most of which carry little heat, the phonons' widths are on average 25.8% of their frequencies, and would be 9.8% without four-phonon scattering. Four-phonon collisions make 34% of the scattering of those that carry the heat.", "Half of the heat is carried by phonons below 32 cm⁻¹, and nine tenths below 70, in a spectrum that reaches 886 and whose widest gap runs from 263 to 716. Half is carried by free paths of over 5.2 nm, in modes that hold 2.0% of the heat capacity. Half is carried by phonons that are faster than 1.4 km/s, and half by those that live longer than 3.3 ps. These medians follow whichever modes still carry the heat, so more scattering can raise them.", "By frequency, in steps of 10 cm⁻¹ from zero, the shares of the heat are 8, 18, 21, 16, 14, 7, 6, 5 and 1%, with 4% above 90. By branch, counted from the lowest at each wavevector, the first 6 carry 35, 22, 23, 3, 6 and 6%, and the other 9 together 4%.", "These are the 8 modes with the largest shares of the heat on this mesh of 2,890 wavevectors, each with its number of equivalent wavevectors, its frequency, speed and lifetime, and their joint share: branch 3 at q = (1/17, 0, 1/5), ×8, 21 cm⁻¹, 3.2 km/s, 17 ps, 4.4%; branch 3 at q = (1/17, 0, 0), ×4, 13 cm⁻¹, 2.8 km/s, 33 ps, 3.7%; branch 1 at q = (1/17, 1/17, 0), ×4, 8 cm⁻¹, 1.2 km/s, 160 ps, 2.7%; branch 1 at q = (1/17, 0, 0), ×4, 6 cm⁻¹, 1.3 km/s, 98 ps, 2.2%; branch 3 at q = (0, 0, 1/5), ×2, 18 cm⁻¹, 3.6 km/s, 17 ps, 1.7%; branch 1 at q = (1/17, 1/17, 1/5), ×8, 10 cm⁻¹, 1.3 km/s, 45 ps, 1.6%; branch 3 at q = (1/17, 1/17, 1/5), ×8, 25 cm⁻¹, 3.0 km/s, 5.8 ps, 1.2%; branch 2 at q = (1/17, 1/17, 0), ×4, 8 cm⁻¹, 1.2 km/s, 54 ps, 1.0%. The modes nearest Γ also stand for the longer waves that the mesh misses, so their shares, and those of the lowest frequencies, depend on the mesh. The four-phonon rates are sampled at random, so the lifetime and share of a mode that is scattered mostly that way can be far off.", "It would be 57% higher without four-phonon scattering, the same with one isotope of each element, and the same by relaxation times, which treat every collision as resisting the flow. Tunnelling between modes gives 30% of it, or 0.24 W/(m K), which is left out of the shares of the heat above. Our own correction for the longest sound waves, which phono3py's mesh samples poorly, gives 6% of the conductivity. In grains of 100 nm, whose walls scatter every phonon, it is 0.73 W/(m K), or 90% as much. That includes 0.24 W/(m K) of tunnelling, which was calculated again with the walls' scattering added to the modes' widths. Of the heat in those grains, tunnelling aside, half is carried below 36 cm⁻¹ and nine tenths below 73, and the lowest three branches carry 77%. With tunnelling, the conductivity within such a grain is 0.59 W/(m K) along a, 0.59 along b and 1.01 along c. Tunnelling isn't calculated again for the mean values without four-phonon scattering and with one isotope of each element, but is held at 0.24 W/(m K).", "By the fitted force constants, the lowest optical mode at Γ is 47 cm⁻¹, moving the atoms mostly perpendicular to c, with 87% of its kinetic energy on Cs and 13% on O; and the lowest mode of the waves that double the cell, at the zone-boundary point q = (0, 0, 1), is 30 cm⁻¹, moving the atoms mostly perpendicular to c, with 88% of its kinetic energy on Cs and 12% on O. Under 40 cm⁻¹ the fit can be off by tens of cm⁻¹, and can hide a weak instability. A mode can be low because its atoms are heavy, so these shares needn't show which atom is held most loosely.", "At 600 K its phonons are strongly damped. Heat then also shifts their frequencies, which is left out, and can change the value by a third or more.", "A separate calculation of its harmonic spectrum, by frozen waves, found no imaginary mode at its own wavevectors."]}, "run_times": {"this_property": ["Drawing of randomly displaced supercells: 1 s on 4 vCPUs (Intel Xeon).", "r²SCAN+U+rVV10 single point, 66 runs (spin-polarised): from 14 s (30 atoms, 4 k-points) to 96 s (50 atoms, 2×2×2 k-mesh) on 16 vCPUs (AMD EPYC), summing to 37 min.", "PBEsol+U single point, 2 runs (10 atoms, spin-polarised): 10 s (36 k-points) and 20 s (144 k-points) on 4 vCPUs (AMD EPYC).", "PBEsol+U relaxation (10 atoms, 36 k-points, spin-polarised, 5 steps): 16 s on 4 vCPUs (AMD EPYC).", "PBEsol+U single point with band energies, 2 runs (10 atoms, 144 k-points, spin-polarised): 12 s (bands at 54 k-points) and 16 s (bands at 99 k-points) on 16 vCPUs (AMD EPYC).", "PBEsol+U DFPT permittivity and Born charges with their ground state (10 atoms, 80 k-points, 80-point k-mesh for the field's response in a reduced basis, 384-point k-mesh for the sum of the electric susceptibility, spin-polarised): 3.0 min on 16 vCPUs (AMD EPYC).", "phono3py and FourPhonon, phonon Boltzmann transport with three-phonon scattering and randomly sampled four-phonon processes, after a fit of force constants to given forces (5 atoms, 2,890 three-phonon q-points): 2.6 min on 16 vCPUs (Intel Xeon).", "Together these used 12 vCPU-hours."]}}